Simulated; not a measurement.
{"formula": "KH3Se2O6", "space_group": "Pbcn", "property": "the gap and the moments in a hybrid functional", "method": {"name": "a hybrid functional, starting from the crystal as relaxed in r²SCAN+rVV10", "program": "dft", "settings": {"hybrid": "r2SCAN0"}, "run_in": "r²SCAN0", "as_run": ["The DFT code calculated the crystal as relaxed in r²SCAN+rVV10, with no atom moved, in r²SCAN0, which has 25% exact exchange at every range, with the rest of exchange and correlation from r²SCAN."], "in_general": "Bands and any moments are made self-consistent in the hybrid from the ground state's magnetic order, with atoms held and without spin–orbit coupling. The less a crystal screens, the more exact exchange it needs. In our tests against 125 nonmagnetic solids' measured gaps, HSE06 was mostly nearer where PBE0 gave under 5 eV, which averaged 0.5 too wide. PBE0 was nearer above. Beyond 6.5 eV both fell short. The DFT code gives the levels and the moments, and our own scripts find the band edges among them.", "caveats": ["In the real crystal, the H of each of the shortest hydrogen bonds lies in one of two places at random. Here it lies midway between them."]}, "notes": ["The DFT code calculated the crystal as relaxed in r²SCAN+rVV10, with no atom moved, in r²SCAN0, which has 25% exact exchange at every range, with the rest of exchange and correlation from r²SCAN."], "values": {"band_gap_by_r²SCAN0_in_eV": 7.13}, "structure": {"cell": {"a": 15.927, "b": 6.075, "c": 6.246}, "sites": [["K", "4c", 0, 0.1815, 0.25], ["H", "4c", 0, 0.62, 0.25], ["H", "8d", 0.1751, 0.0649, 0.5356], ["Se", "8d", 0.1505, 0.3208, 0.7971], ["O", "8d", 0.0638, 0.3894, 0.6443], ["O", "8d", 0.1124, 0.1091, 0.9359], ["O", "8d", 0.2103, 0.1889, 0.5973]], "relaxed_in": "r²SCAN+rVV10", "starting_structure": "a calculated one from the Materials Project"}, "notes_on_the_results": {"notes": ["Band gap (r²SCAN0): 7.13 eV, direct, at Γ. r²SCAN+rVV10's own gap is 5.02 eV, and direct."]}, "run_times": {"this_calculation": ["r²SCAN0 single point with band energies (48 atoms, 12 k-points, bands at 6 k-points): 80 s on 16 vCPUs (AMD EPYC)."]}}